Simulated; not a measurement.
{"formula": "Sr2Hf3O8", "space_group": "C2/m", "property": "band gap under pressure", "method": {"name": "r²SCAN, from cells of slightly less and more volume with the shape and atoms relaxed, at 0 K", "program": "dft", "known_error": "In our tests of r²SCAN on nine mostly stiff crystals without moments, the gap's dE/d ln V was on average 1.0 eV from the measured one and its dE/dP 7 meV per GPa, though a soft crystal's error per GPa can be many times that."}, "notes": ["The slopes leave out spin–orbit coupling, which can change them.", "The remaining notes are on the crystal's structure and ground state.", "The gap in r²SCAN is typically 20 to 30% too narrow, by our tests."], "caution": "Some of these results are doubtful; see the notes after them.", "values": {"gap_slope_with_pressure_meV_per_GPa": 6.4, "gap_slope_with_log_volume_eV": -0.74, "least_direct_gap_slope_with_log_volume_eV": null, "hydrostatic_bulk_modulus_GPa": 115}, "structure": {"cell": {"a": 11.859, "b": 6.515, "c": 5.451, "beta": 110.71}, "sites": [["Sr", "4i", 0.2798, 0, 0.8409], ["Hf", "2a", 0, 0, 0], ["Hf", "4h", 0, 0.2629, 0.5], ["O", "4i", 0.0961, 0, 0.4071], ["O", "4i", 0.3969, 0, 0.5445], ["O", "8j", 0.1027, 0.2169, 0.8912]], "relaxed_in": "r²SCAN", "starting_structure": "a calculated one from the Alexandria database"}, "ground_state": {"method": "r²SCAN", "program": "dft", "energy_above_hull_meV_per_atom": 69, "band_gap_eV": 4.85, "band_gap_with_spin_orbit_eV": 4.85, "magnetic_order": "none"}, "notes_on_the_results": {"notes": ["With 2% less and more volume (steps of 0.02 in ln V), and the shape and atoms relaxed, the pressure changes by +2.41 and −2.21 GPa, which is a bulk modulus of 115 GPa. Each 1% of volume changes a by 0.50%, b by 0.24% and c by 0.23%, and the angles too.", "The r²SCAN gap changes by +11 meV when squeezed and by −19 meV when stretched, so dE/d ln V is −0.74 eV and dE/dP is 6.4 meV per GPa. The two sides differ, so that slope is rough.", "The least direct gap changes by +7 meV when squeezed and by −43 meV when stretched. Those make no single slope. The squeezed side alone gives a dE/d ln V of −0.35 eV and the stretched side −2.16, and neither counts as a result.", "A slope of under 1 eV in the volume is within the method's error, so even its sign is unsure."]}, "run_times": {"this_property": ["r²SCAN relaxation in a fixed cell, 7 runs (13 atoms, 216 k-points): from 9 s (1 step) to 28 s (5 steps) on 16 vCPUs (AMD EPYC), summing to 2.0 min.", "r²SCAN single point with band energies, 3 runs (13 atoms, 48 k-points): from 16 s (bands at 67 k-points) to 18 s (bands at 62 k-points) on 4 vCPUs (AMD EPYC), summing to 52 s.", "Together these used 36 vCPU-minutes."]}}